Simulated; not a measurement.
{"formula": "Zr2Co6B", "space_group": "Fm-3m", "property": "surface energy and work function", "of": {"face": "(1 0 0)", "terminations": ["half a plane of Co, with 2 Zr at 0.08 Å beneath it as cut", "half a plane of Co, with Co4B at 1.80 Å beneath it as cut"]}, "method": {"name": "r²SCAN on a slab", "program": "dft", "known_error": "In our r²SCAN tests on four faces of Fe and Ni, work functions were 0.25 to 1.0 eV too low, and Fe's mean surface energy matched measurement; other magnets' are untested."}, "notes": ["Those differ slightly, which adds to the error of any difference between the runs, and can by itself fail a check.", "The slab was started in the crystal's magnetic order, and no other was tried at the face.", "The surface stress is rough: in our test on one face of a metal, it went from 0.8 to 1.9 N/m with the mesh and the thickness.", "The moments are sizes, for each element's outermost atoms, however deep those lie. Each is within a sphere whose radius is about 0.4 of its atom's shortest bond, so a change in that bond at the face changes the value by that alone.", "The cut leaves half of one plane on each side, and a face that ends in a whole plane can have very different values.", "The slab's two sides differ, so its energy and stress are their means, and any pair of numbers is in the order of the terminations.", "The slab is bare and stoichiometric. A learned potential (PET-OMat) chose its cut and starting positions, from which r²SCAN relaxed it, with its middle held. A reconstruction may have been missed, and no other thickness was tried.", "The remaining notes are on the crystal's structure and ground state.", "r²SCAN puts the magnetic metals Cr, Fe and Co too low in energy beside many of their compounds, so one that has been made can seem unstable, most of all where that element is among its competing phases.", "r²SCAN can give a metal moments that are too large, or that the real one lacks, and can choose the wrong order."], "structure": {"cell": {"a": 7.522}, "sites": [["Zr", "8c", 0.25, 0.25, 0.25], ["Co", "24e", 0.2607, 0, 0], ["B", "4a", 0, 0, 0]], "relaxed_in": "r²SCAN", "starting_structure": "a calculated one, made by putting other elements into a structure from the Materials Project or the Crystallography Open Database and relaxing it with the learned potential PET-OMat", "slab": {"atoms": 54, "thickness_A": 11.3, "surface_cell": {"a": 5.32, "b": 10.64, "gamma": 90.0}}}, "values": {"mean_surface_energy_J_per_m2": 2.59, "work_function_eV": [3.98, 4.49], "mean_tensile_surface_stress_averaged_over_directions_N_per_m": 1.9, "outer_atoms_move_out_from_slab_middle_A": [{"Co": -0.14}, {"Co": -0.49}], "moment_within_spheres_of_topmost_atoms_μB": [{"Co": 0.62}, {"Co": 2.14}], "their_moment_within_spheres_in_the_crystal_μB": [{"Co": 0.71}, {"Co": 0.71}]}, "ground_state": {"method": "r²SCAN", "program": "dft", "energy_above_hull_meV_per_atom": 87, "magnetic_order": "ferromagnetic"}, "notes_on_the_results": {"notes": ["The cut breaks 35.3 Zr–Co (2.66 Å), 28.3 Co–Co (2.55 to 2.77 Å) and 5.3 Co–B (1.96 Å) bonds per nm², for the two new faces together.", "Another cut of this face gives 2.54 J/m², as the mean of its two sides."]}, "run_times": {"this_property": ["The learned potential PET-OMat, first guess at the structure, which DFT may not use (9 atoms): 8 s on 4 vCPUs (AMD EPYC).", "The learned potential PET-OMat, screening and relaxations of candidate slabs, 3 runs (at most 96 atoms): from 36 s (1 face) to 74 s (7 faces) on 16 vCPUs, summing to 2.5 min.", "r²SCAN relaxation in a fixed cell (27 atoms, 49 k-points, spin-polarised, cell with vacuum, 6 steps): 5 s on one H100 GPU.", "r²SCAN relaxation in a fixed cell (27 atoms, 49 k-points, spin-polarised, cell with vacuum, 5 steps): 2.7 min on 4 vCPUs (Intel Xeon 6975P-C).", "r²SCAN single point (27 atoms, 121 k-points, spin-polarised, cell with vacuum): 5.8 min on 4 vCPUs (Intel Xeon Platinum 8488C).", "r²SCAN single point, 3 runs (spin-polarised): from 1.7 min (9 atoms, 2,178 k-points) to 7.7 min (27 atoms, 121 k-points, cell with vacuum) on 4 vCPUs (Intel Xeon), summing to 12 min.", "r²SCAN single point (9 atoms, 2,200 k-points, spin-polarised): 6 s on one H100 GPU.", "r²SCAN relaxation in a fixed cell, 2 runs (spin-polarised, cell with vacuum, 6 steps): 2.5 min (36 atoms, 35 k-points) and 4.3 min (54 atoms, 28 k-points) on 16 vCPUs.", "r²SCAN single point, 3 runs (spin-polarised): from 3.4 min (18 atoms, 1,188 k-points) to 4.1 min (36 atoms, 88 k-points, cell with vacuum) on 16 vCPUs, summing to 11 min.", "Together these used 6.8 vCPU-hours and 11 s of an H100.", "These runs were for 4 cuts of its faces together."]}}